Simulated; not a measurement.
{"formula": "MnZr5N6", "space_group": "C2/m", "property": "magnetic moments under pressure", "method": {"name": "r²SCAN, from cells of slightly less and more volume with the shape and atoms relaxed, at 0 K", "program": "dft", "known_error": "In our tests of r²SCAN on three strongly magnetic metals, the net moment's fall with pressure was within 12% of the measured one in two of them, but three times too small in YFe₂, and in 29 crystals whose d ln m/d ln V was 1 or more, another meta-GGA found no magnetic order in half, and typically differed by a factor of two in the rest."}, "notes": ["The remaining notes are on the crystal's structure and ground state.", "r²SCAN can give a metal moments that are too large, or that the real one lacks, and can choose the wrong order."], "structure": {"cell": {"a": 5.591, "b": 9.693, "c": 5.587, "beta": 109.53}, "sites": [["Mn", "2a", 0, 0, 0], ["Zr", "2d", 0, 0.5, 0.5], ["Zr", "4g", 0, 0.3342, 0], ["Zr", "4h", 0, 0.1617, 0.5], ["N", "4i", 0.2513, 0, 0.7523], ["N", "8j", 0.2477, 0.332, 0.746]], "relaxed_in": "r²SCAN", "starting_structure": "a calculated one from the Alexandria database"}, "values": {"log_moment_slope_with_log_volume": 0.24, "hydrostatic_bulk_modulus_GPa": 245}, "ground_state": {"method": "r²SCAN", "program": "dft", "energy_above_hull_meV_per_atom": 18, "magnetic_order": "antiferromagnetic"}, "notes_on_the_results": {"notes": ["With 2% less and more volume (steps of 0.02 in ln V), and the shape and atoms relaxed, in the same magnetic order, the pressure changes by +5.11 and −4.69 GPa, which is a bulk modulus of 245 GPa. Each 1% of volume changes a by 0.33%, b by 0.33% and c by 0.34%, and the angles too.", "The integral of the spin density's size, which is 0.41 μB per atom, changes by −0.49% when squeezed and by +0.46% when stretched, so d ln m/d ln V is 0.24."]}, "run_times": {"this_property": ["r²SCAN relaxation in a fixed cell, 7 runs (48 atoms, 150 k-points, spin-polarised): from 2.6 min (2 steps) to 6.5 min (4 steps) on 16 vCPUs (Intel Xeon), summing to 35 min."]}}